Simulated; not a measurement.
{"formula": "SmCoSb2", "space_group": "P4/nmm", "property": "magnetic ground state among collinear orders", "method": {"name": "r²SCAN", "program": "our DFT code", "known_error": "On metals of V to Ni other than oxides and halides in our tests, it told rightly whether a magnet has a net moment or is an antiferromagnet in 82 of 96, made strong magnets' net moments 14% too large on average, and gave moments to 13 of 22 that have no magnetic order. Its competing phases and elements may have used one too. Put on one zero, their energies agreed within 0.13 meV per atom in nine of ten, but about one magnetic run in fifty ended in another state."}, "notes": ["The moments are spins alone, and a site's is that within a sphere whose radius is about 0.4 of its atom's shortest bond.", "The values with spin–orbit coupling rest on a further run, with no atom moved and the spins started along c. All the others leave it out. That run, and the one without it on the same k-points, are VASP's in r²SCAN, since our DFT code can't add it with our PAW files that hold 4f electrons in the core. VASP's hold them there too.", "Sm is calculated as trivalent, with its 4f electrons held in the core, so their moment and levels are left out. Its PAW file is pslibrary's, regenerated with an added f projector that was set by agreement with VASP.", "r²SCAN puts the magnetic metals Cr, Fe and Co too low in energy beside many of their compounds, so one that has been made can seem unstable, most of all where that element is among its competing phases.", "The ground state's values with spin–orbit coupling are our DFT code's without it, plus the changes that VASP finds in r²SCAN, since our DFT code can't add it with our PAW files that hold 4f electrons in the core.", "r²SCAN can give a metal moments that are too large, or that the real one lacks, and can choose the wrong order."], "caution": "Some of these results are doubtful; see the notes after them.", "structure": {"origin_choice": 2, "cell": {"a": 4.362, "c": 9.681}, "sites": [["Sm", "2c", 0.25, 0.25, 0.2388], ["Co", "2a", 0.75, 0.25, 0], ["Sb", "2b", 0.75, 0.25, 0.5], ["Sb", "2c", 0.25, 0.25, 0.8643]], "relaxed_in": "r²SCAN", "starting_structure": "a calculated one from the Materials Project"}, "values": {"magnetic_order_without_4f_moments": "antiferromagnetic", "kind_of_order_is_decided_in_this_method": true, "net_moment_without_4f_moments_μB_per_formula_unit": 0.0, "site_moments_without_4f_moments_μB": {"Co": [1.36, -1.36]}, "with_spin_orbit": {"sizes_of_spin_moments_without_4f_moments_μB": {"Co": 1.37}}, "without_it_on_the_same_k_points": {"sizes_of_spin_moments_without_4f_moments_μB": {"Co": 1.38}}, "list_of_orders": [{"order": "the ground state's order (spins opposed in 1/4 of the Co–Co pairs at 3.08 Å and none at 9.70 Å)", "energy_meV_per_magnetic_atom": -5.3}, {"order": "spins opposed in none of the Co–Co pairs at 3.08 Å and all at 9.70 Å", "energy_meV_per_magnetic_atom": -0.8}, {"order": "parallel spins", "energy_meV_per_magnetic_atom": 0}, {"order": "spins opposed in none of the Co–Co pairs at 3.08 Å and half at 9.70 Å", "energy_meV_per_magnetic_atom": 0.8}, {"order": "spins opposed in all of the Co–Co pairs at 3.08 Å and none at 9.70 Å", "energy_meV_per_magnetic_atom": 159}]}, "ground_state": {"method": "r²SCAN", "program": "our DFT code", "energy_above_hull_meV_per_atom": 88}, "notes_on_the_results": {"notes": ["By their coarse meshes of k-points, the list's energies can be several meV off.", "Spins are opposed in 1/4 of the Co–Co pairs at 3.08 Å and in half at 4.36 Å. The spins form (110) layers 3.1 Å apart, two up and two down.", "This is the lowest state found from 11 collinear starts. The list's distances and energies, per Co, are from rougher runs with fewer k-points, on the structure relaxed from parallel spins. With the two compared states relaxed and with the full k-points, this state lies 12.9 meV per Co below parallel spins. The list leaves out further states, from +44 up.", "In its magnetic order, a distortion strains the crystal by up to 0.2% and shifts atoms by up to 0.04 Å, which is averaged out in the structure that is given."]}}